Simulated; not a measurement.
{"formula": "ZrSiSe", "space_group": "P4/nmm", "property": "dilute substitutional solute", "of": {"solute": "In"}, "method": {"name": "r²SCAN supercell, relaxed in a fixed cell and corrected for its strain", "program": "dft", "known_error": "In pure non-magnetic metals, plain r²SCAN missed 22 measured heats of solution by 0.13 eV on average and up to 0.5, 32 changes of volume by 0.6 Å³ and up to 3.8, with transition metals' the worst, and 18 bindings with a vacancy by 0.07 eV and up to 0.2, and all three heats at saturation were 0.3 to 0.7 eV too high; no compound was checked."}, "notes": ["One atom of In took the place of one of Si or Se or Zr in a supercell of 48 atoms that repeats every 10.2 Å, and the atoms were relaxed in the fixed cell. Each of three unlike sites was calculated."], "values": {"replaces": "Si", "heat_of_solution_from_its_element_eV": 0.89, "chemical_potential_of_the_replaced_atom_for_that_heat_from_its_element_eV": -0.46, "heat_of_solution_at_saturation_eV": 0.89, "change_of_volume_Å3_per_solute_atom": 8.7}, "structure": {"origin_choice": 2, "cell": {"a": 3.604, "c": 8.681}, "sites": [["Zr", "2c", 0.25, 0.25, 0.2485], ["Si", "2a", 0.75, 0.25, 0], ["Se", "2c", 0.25, 0.25, 0.6301]], "relaxed_in": "r²SCAN", "starting_structure": "a measured one from the Crystallography Open Database"}, "ground_state": {"method": "r²SCAN", "program": "dft", "energy_above_hull_meV_per_atom": 0, "magnetic_order": "none"}, "notes_on_the_results": {"notes": ["Its heat of solution on Si is 0.89 eV, counted from tetragonal In (space group I4/mmm). That is for the growth of the host that favours the solute most, with a chemical potential, counted from the element at 0 K, of −0.46 eV for Si, in equilibrium with solid Zr₂Se₃ (structure by analogy) and solid ZrSi from the Materials Project. The heat would be 2.02 eV on Se and 2.15 eV on Zr, in the growth that favours each. So those differences needn't be site preferences. The In prefers the site of Si to that of Se by 1.14 eV where the host is grown poorest in Si or Se, and the site of Si to that of Zr by 0.80 eV where it is poorest in Zr. At saturation the heat on Si is 0.89 eV, with chemical potentials, counted from the elements at 0 K, of −0.01 eV for In and −0.46 eV for Si, in equilibrium with solid ZrIn₆ from our own calculations, solid Zr₂Se₃ (structure by analogy) and solid ZrSi from the Materials Project. That heat depends on how stable solid ZrIn₆ and solid Zr₂Se₃ really are, for which only a predicted structure was used. The higher the heat at saturation, the less dissolves.", "With the In on Si, relaxing moves the nearest atoms: 4 Si by 0.08 Å outwards; 4 Zr by 0.10 Å outwards. The In stays on the site, and as nearest neighbours has 4 Si at 2.62 Å and 4 Zr at 2.91 Å. By the cell's stress and the host's bulk modulus, each atom of In would swell the crystal by 8.7 Å³, or 46% of a mean atom's volume. For the fixed cell's strain, 0.02 eV has been taken off its energy there. This state has no moments, and no run started with one on the solute.", "On Se the In would change the volume by +3.2 Å³, and has 5 Zr at 2.92 to 3.17 Å and 4 Se at 3.18 Å. On Zr it would change the volume by +5.9 Å³, and has 4 Si at 2.80 Å and 4 Se at 2.85 Å.", "No site between the atoms was calculated. Each cell was relaxed again after the In had been pushed 0.3 Å off its place, so that no symmetry could hold it. That gained no more than 0.02 eV. A lower form may still have been missed. Zero-point motion and the entropy of vibrations are left out."]}, "run_times": {"this_property": ["Choice of a supercell: 3 s on 16 vCPUs (AMD EPYC).", "r²SCAN single point, 3 runs (6 atoms, 1,600 k-points): 13 to 14 s each on 4 vCPUs (AMD EPYC), summing to 40 s.", "r²SCAN single point, 6 runs (48 atoms): from 23 s (16 k-points, spin-polarised) to 70 s (200 k-points) on 16 vCPUs (AMD EPYC), summing to 4.2 min.", "r²SCAN relaxation in a fixed cell, 9 runs (48 atoms, 16 k-points): from 18 s (4 steps) to 44 s (5 steps) on 16 vCPUs (AMD EPYC), summing to 4.0 min.", "Together these used 2.3 vCPU-hours.", "Its runs, timed or not, include those on the perfect crystal, but not any shared ones behind its elements' energies and its competing phases."]}}